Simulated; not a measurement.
{"formula": "Rb4TlLa3O8", "space_group": "R-3m", "property": "refractive index and optical absorption", "method": {"name": "r²SCAN by independent particles, moved to HSE06's gap, without excitons, local fields, phonons or spin–orbit coupling", "program": "dft", "known_error": "In our tests on 54 crystals with direct gaps over 1.2 eV, it missed the refractive index measured below the gap by 3% on average, while Abbe numbers were about a quarter too high, and absorption near the edge was often only half the measured."}, "notes": ["If p, d or f levels of Tl form a band edge, spin–orbit coupling mixes them, which can brighten a weak or forbidden transition, though not one that parity forbids, and can shrink the spread between polarisations. r²SCAN misplaces the f levels of La, so the transitions from or to them are unreliable.", "The onsets share the error of HSE06's gap. In our tests on 150 semiconductors to which it gave 1 to 4 eV, HSE06 missed the measured gap by 0.3 eV on average, and was up to about 1 eV too narrow in ionic ones.", "The remaining notes are on the crystal's structure and ground state.", "The gap in r²SCAN is typically 20 to 30% too narrow, by our tests."], "values": {"refractive_index_at_long_wavelengths": 1.95, "electronic_permittivity": 3.79, "refractive_index_at_589_nm": 2.02, "refractive_index_at_589_nm_by_polarisation": {"across c": 2.06, "along c": 1.93}, "birefringence_at_long_wavelengths": 0.11, "birefringence_at_589_nm": 0.133, "abbe_number": null, "onset_of_direct_absorption_at_1_per_μm_eV": 2.87, "onset_above_band_gap_eV": 0.38, "onset_of_direct_absorption_at_10_per_μm_eV": 3.74, "direct_absorption_at_589_nm_per_μm": 0, "efficiency_of_an_ideal_solar_cell_0.5_μm_thick_by_direct_absorption_percent": 6.6}, "structure": {"cell": {"a": 7.343, "c": 19.624}, "sites": [["Rb", "3a", 0, 0, 0], ["Rb", "9e", 0.5, 0, 0], ["Tl", "3b", 0, 0, 0.5], ["La", "9d", 0.5, 0, 0.5], ["O", "6c", 0, 0, 0.2268], ["O", "18h", 0.164, 0.836, 0.5626]], "relaxed_in": "r²SCAN", "starting_structure": "a calculated one from the Alexandria database"}, "ground_state": {"method": "r²SCAN", "program": "dft", "energy_above_hull_meV_per_atom": 37, "magnetic_order": "none"}, "notes_on_the_results": {"notes": ["Every transition is moved up by 0.94 eV, which makes the least direct gap 2.60 eV, as in HSE06. The band gap in HSE06 is 2.49 eV, and without phonons nothing is absorbed between the two. The calculated cell is nearly 4 copies of a smaller one, whose bands it folds together, so the least direct gap here may be an indirect gap of that smaller cell.", "The transition across r²SCAN's least direct gap, at Γ in this cell's folded zone, is weak: its Kane energy 2|p|²/m is 0.29 eV, as a mean over polarisations (0.44 across c and 0.00 along c). That is summed over the 2 transitions within about 0.03 eV of the lowest. The first transition at that point whose mean Kane energy is 1 eV or more lies 1.56 eV higher.", "Some polarisation reaches 1 per μm at 2.80 eV, and at 3.14 eV all of them do, a spread of 0.34 eV. By axis, it is first reached at 2.80 eV across c and 3.14 eV along c.", "Up to 10 eV, the mean ε₂, smoothed by 0.1 eV, has 5 peaks, of which the lowest in energy and the most prominent are 1.4 at 3.9 eV, 1.7 at 4.5 eV, 2.4 at 5.7 eV and 4.1 at 8.5 eV.", "The mean index rises by 0.0772 from 656 to 486 nm, for an Abbe number of 13.2, which doesn't count, since the crystal absorbs at or near those wavelengths.", "Sunlight (AM1.5G) offers 6.3 mA/cm² above the band gap of 2.49 eV, of which a film 500 nm thick on a mirror, with no reflection at its front, absorbs 3.3 by direct transitions. With only the radiative loss of a perfect absorber with that gap, a film's efficiency would be 6.6%."]}, "run_times": {"this_property": ["HSE06 single point with band energies (16 atoms, 3×3×3 k-mesh, bands at 3 k-points): 26 s on 16 vCPUs (Intel Xeon).", "r²SCAN single point with independent-particle optics (16 atoms, 4×4×4 k-mesh, 161 bands, k·p interpolation between the k-points): 77 s on 4 vCPUs (Intel Xeon).", "r²SCAN single point with independent-particle optics (16 atoms, 4×4×4 k-mesh, 1 k-point for the optics, 62 empty bands): 26 s on 4 vCPUs (Intel Xeon).", "Together these used 14 vCPU-minutes."]}}